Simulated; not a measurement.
{"material": "amorphous Si₄₉C₂₃N₁₉H₉ at 2.643 g/cm³", "nominal_atomic_percent": {"C": 23.0, "H": 9.0, "N": 19.0, "Si": 49.0}, "how_its_cells_were_made": "Learned potentials (NEPs) cooled 6 melts of about 107 atoms (starting temperature 3600 to 4000 K) at 8.2 to 35 K/ps, at the stated density. Of several coolings of each, the amorphous one of lowest energy was annealed by the learned potential PET-MAD. The amorphous ones were 1 from NEP89 and 5 from the NEP fitted to PBEsol. VASP, in r²SCAN+rVV10 without spin, then relaxed each glass's atoms at 0 K. Springs hindered gas molecules from forming while it was hot. The density is an input. So fast a quench leaves far more dangling bonds than a real film has, and the composition may really crystallise or unmix.", "cell": "Number 3 of 6. One cell's values scatter about the glass's.", "atoms_in_the_cell": {"C": 25, "H": 10, "N": 20, "Si": 53}, "structure": {"method": "A learned potential's quench, last relaxed in r²SCAN+rVV10 by our DFT code.", "cubic_cell_side_angstrom": 10.931, "positions_angstrom": {"C": [[8.58, 6.65, 9.94], [6.19, 9.9, 3.4], [6.49, 9.63, 6.83], [1.67, 1.42, 2.48], [10.56, 4.49, 8.69], [7.8, 7.33, 2.06], [10.67, 8.0, 1.15], [4.78, 10.66, 10.08], [0.5, 2.44, 7.18], [9.41, 5.23, 3.8], [6.91, 7.3, 4.93], [4.62, 1.08, 7.17], [5.89, 7.88, 9.13], [10.29, 2.66, 2.06], [3.27, 9.25, 7.67], [3.63, 8.66, 4.61], [9.08, 9.61, 9.26], [7.15, 0.94, 8.96], [0.59, 7.43, 8.95], [9.81, 8.03, 4.28], [3.99, 5.85, 4.67], [9.05, 7.76, 7.13], [1.94, 0.26, 5.5], [9.01, 10.38, 2.5], [4.29, 0.87, 3.93]], "H": [[1.56, 6.0, 0.28], [10.64, 0.88, 3.99], [8.5, 0.58, 0.26], [6.33, 1.34, 2.08], [6.48, 5.18, 8.74], [4.88, 4.83, 6.95], [5.16, 2.61, 0.86], [2.38, 8.18, 0.08], [6.85, 8.34, 8.87], [6.76, 6.23, 7.39]], "N": [[2.14, 4.91, 6.99], [7.54, 4.21, 1.95], [0.86, 3.88, 4.56], [3.19, 3.05, 5.67], [6.24, 5.44, 0.21], [0.8, 9.65, 2.92], [3.71, 7.03, 2.28], [3.6, 9.79, 1.79], [9.81, 5.27, 0.83], [7.79, 1.18, 6.14], [6.92, 9.57, 0.41], [8.23, 3.61, 10.1], [5.99, 2.45, 0.29], [1.02, 8.61, 6.34], [1.26, 2.36, 10.39], [0.0, 6.08, 6.15], [9.96, 1.56, 9.3], [0.09, 0.0, 0.3], [1.23, 6.7, 3.67], [0.7, 10.49, 8.29]], "Si": [[3.71, 0.27, 0.65], [2.9, 7.11, 3.84], [3.87, 8.24, 1.14], [1.21, 0.19, 3.73], [0.31, 2.75, 9.02], [2.53, 9.42, 5.89], [6.71, 6.27, 9.71], [2.76, 1.59, 9.9], [9.37, 4.94, 10.07], [1.58, 3.46, 6.11], [3.67, 4.7, 6.11], [10.57, 9.84, 1.54], [9.15, 6.92, 0.8], [9.67, 3.45, 7.23], [6.63, 5.77, 1.88], [0.25, 7.98, 3.04], [7.83, 10.6, 10.24], [5.04, 8.41, 7.49], [5.48, 9.04, 10.52], [10.5, 7.74, 5.98], [1.42, 8.89, 8.03], [7.41, 9.32, 2.05], [3.54, 1.76, 2.43], [0.56, 1.62, 0.9], [0.21, 5.47, 4.54], [10.46, 10.86, 9.53], [4.31, 9.95, 3.42], [9.35, 1.33, 3.06], [6.44, 0.55, 7.2], [9.57, 7.79, 8.92], [0.53, 0.6, 6.81], [8.34, 9.46, 7.45], [5.02, 7.28, 5.36], [6.93, 9.2, 4.99], [1.17, 3.19, 2.96], [7.69, 2.16, 4.69], [1.03, 7.33, 10.82], [4.3, 2.67, 8.43], [8.58, 4.4, 5.34], [5.61, 1.48, 9.84], [0.75, 5.71, 7.72], [9.07, 9.72, 4.3], [6.11, 0.91, 3.47], [8.4, 6.9, 3.76], [9.27, 4.26, 2.14], [4.47, 5.46, 2.83], [7.78, 6.52, 6.4], [8.44, 2.31, 8.92], [6.97, 3.82, 0.33], [3.11, 3.94, 1.71], [3.61, 1.36, 5.6], [9.25, 0.14, 6.14], [3.71, 10.91, 8.49]]}}, "density": {"method": "It's an input.", "g_per_cm3": 2.64}, "pressure": {"method": "The static pressure at that density, in r²SCAN+rVV10 by our DFT code.", "known_error": "It was within 1.5 GPa of VASP's in 19 films. It depends on the quench, and isn't a prediction of a deposited film's stress.", "gpa": -2.6}, "thermal_conductivity": {"method": "Calculated by the harmonic theory of Allen and Feldman, in r²SCAN+rVV10 without spin, by our plane-wave PAW DFT code. That relaxed the cell's atoms again at its volume, to 0.003 eV/Å, and found its force constants by perturbation theory, at 500 eV and the k-point (¼, ¼, ¼). They were interpolated to 4×4×4 wavevectors, with the long-ranged forces of the Born charges. A mode's diffusivity sums its couplings to the others by the heat flux, and we gave that sum's delta function a Gaussian's standard deviation of 1.6 meV, which is four spacings of the lower half of the modes. The modes have Bose–Einstein statistics, and the structure is frozen at every temperature. Anharmonicity, the long free paths of sound waves, any electrons' heat and a film's interfaces are left out.", "known_error": "It failed its check, and can read far too low. For 17 films of silicon nitride, silicon and carbon at room temperature, it gave a median 0.7 of the measured value, and 0.4 to 1.0 for eight in ten. It told them apart no better than one constant does. Hydrogenated silicon came out at a third of the measured value, and a bulk diamond-like carbon at under a tenth. Three carbon films read 0.8 to 1.5 at room temperature, and 0.4 to 0.9 at 100 K.", "cautions": ["Some of these results are doubtful; see the notes after them."], "at_300_k_w_per_m_k": 1.09, "along_x_y_and_z_at_300_k_w_per_m_k": [0.959, 1.11, 1.18], "by_temperature_w_per_m_k": {"100 K": 0.451, "150 K": 0.696, "200 K": 0.871, "250 K": 0.996, "300 K": 1.09, "400 K": 1.2, "500 K": 1.27, "600 K": 1.31}, "notes_on_the_results": {"cautions": ["In this cell, halving or doubling the Gaussian changes the value at 300 K by 10%.", "In this cell, halving or doubling the Gaussian changes the value at 100 K by 23%."]}}, "dielectric_response": {"method": "Perturbation theory in r²SCAN+rVV10 by our DFT code, on a shifted 2×2×2 mesh, with the ions' part from the harmonic modes at Γ. One soft mode can dominate that part in a cell.", "known_error": "These weren't checked against measurements, and defect levels in a quenched cell's gap can inflate them. In 16 cells the electronic constant was a median 7% above that of a method in VASP, and the static one 11%.", "electronic_dielectric_constant": 7.11, "static_dielectric_constant": 10.8, "mean_born_charges_e": {"C": -2.6, "H": -0.43, "N": -2.89, "Si": 2.4}}, "run_times": ["r²SCAN+rVV10 relaxation, perturbation theory with a field and Allen–Feldman sums in our DFT code (108 atoms): 623 s on 16 vCPUs (AMD EPYC)."]}